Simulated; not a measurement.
{"stack_from_the_bottom_up": "Ir(111) | Mo-terminated Mo3Si(001)", "subject": "The electrical resistance and the adhesion of a clean, sharp join of two conductors, as at the floor of a via in a chip's wiring.", "series": ["Sharp joins with Ir(111) (what changes is the other conductor, and with it the match of the lattices)", "Sharp joins with Mo-terminated Mo3Si(001) (what changes is the other conductor, and with it the match of the lattices)"], "method": {"structure": "Plane-wave PAW r²SCAN in our DFT code, at 0 K, with a smooth cutoff centred on 570 eV and no spin–orbit coupling. The slab has 139 atoms and 96 Å², with vacuum beyond it and a dipole correction. Its crystals share one plane lattice, at which each bulk was relaxed along the normal. Each lead's outer planes keep that bulk's spacing, and the upper ones move as one block. The rest was relaxed with 10 k-points in the plane and 0.2 eV of Gaussian smearing, without spin.", "search": "The learned potentials PET-MAD-XS and PET-MAD proposed forms, in 720 relaxations and short anneals. Those varied each crystal's translation and twin, and the number of each lead's atoms at its face (by whole formula units), which come from or go to its bulk. 2 of 2 independent searches ended within 0.01 J/m² of PET-MAD's lowest. r²SCAN relaxed 6 forms, and the lowest that kept both leads' crystals whole is given. The faces, their terminations and orientation, and the repeat were chosen, and not searched. Each material's atoms were kept near their own face, so deeper mixing and reaction weren't tried.", "resistance": "Landauer transmission at zero bias between two semi-infinite perfect crystals, from plane-wave PAW DFT in our DFT code, in r²SCAN, PBEsol, LAK (the meta-GGA of Lebeda, Aschebrock and Kümmel) and PBEsol+SOC (with spin–orbit coupling), all on one structure. The junction's potential comes from a slab of 306 atoms, with about 15 Å or more of each crystal, k-points that span 38 Å or more, a Gaussian smearing of 0.1 eV and no search for lower electronic states. Each crystal's potential comes from a bulk run of its own. The plane waves fade out smoothly around 570 eV in r²SCAN, 330 eV in PBEsol, 570 eV in LAK and 330 eV in PBEsol+SOC. The conductance per area, G, is averaged over the electrons' energies at 300 K, with the atoms at rest, and is summed over 52 inequivalent k-points in r²SCAN, on a fixed mesh of 10×10. With G₁ and G₂ the perfect crystals' ballistic conductances, the specific resistance is 1/G − (1/G₁ + 1/G₂)/2, a formula that takes the arriving electrons' directions to be randomised. 1 fΩ m² is 10⁻¹⁵ Ω m².", "adhesion": "The work of adhesion parts two materials. A bare lead is left with a perfect, pure face, for which any atoms come from or go to its bulk. Each half keeps the stack's plane lattice, and was shaken and relaxed by r²SCAN, with no search for reconstructions. The energies are single points with 20 k-points and 0.15 eV of smearing, extrapolated to none, each with a search for lower electronic states, which tries other magnetic orders in r²SCAN only. PBEsol and RPBE use r²SCAN's structures, scaled evenly to their own mean volume of the two leads."}, "checks_and_errors": {"resistance": "This method missed its lab check. On sharp joins of 27 pairs of elemental metals, the main method differed from the resistances measured in cold, mostly sputtered multilayers by a factor of 1.8 on average, with 16 too high, and several off by over threefold. A magnet counted by a quarter of the sum of its two spins' resistances. Without the 4 pairs that mix most in those samples the mean factor was 1.6. Where two pairs' measurements differ by over 75%, it ordered them rightly 83% of the time. Through a layer of h-BN it was many orders of magnitude under the one measurement, whose transferred sheet may not have been in clean contact. We found no usable measurement for a conducting liner, a residue or a compound's join. As a second code, SIESTA with TBtrans repeated 88 of our smaller junctions in PBEsol, on the same structures and by the same formula. Of those, 53 had a liner or residue, and 81 were drawn at random. It gave no result on 2 more. It hadn't finished 2 more. Our DFT code's whole resistance differed from SIESTA's by a median 1.9%, and by at most 17%.", "adhesion": "Works of adhesion missed our lab check, on 12 similar pairs, nearly all with Cu. Clean cells at 0 K differed from the measurements, most of which were made hot, by 99% of their size on average (10 too high).", "our_tests_of_these_stacks": "In 12 stacks, longer leads with refined k-points moved the resistance by under 4%, but by 9% through graphene. In eight, denser k-points moved the work by under 1%. Relaxing 4 Å more of each lead moved the work by up to 3%, and the resistance by up to 4% in six joins and by 5, 9 and 21% through three crystalline films. In 12 joins drawn at random, a search of twice the effort from another seed found a form over 0.01 J/m² lower once, by 0.02 J/m². Another orientation can change both values far more. ", "limits": "A real join is often rough, mixed or contaminated. A small repeat has no widely spaced misfit dislocations, and fixes the crystals' orientation and strain."}, "layers_in_r²SCAN": {"lower Ir": {"crystal": "fcc", "surface_cells": 15, "principal_strains_in_the_plane_percent": [0.8, -1.1], "strain_along_the_normal_percent": 0.1}, "upper Mo3Si": {"crystal": "A15", "surface_cells": 4, "principal_strains_in_the_plane_percent": [1.1, -0.8], "strain_along_the_normal_percent": -0.1, "least_angle_between_its_closest_rows_and_those_of_the_crystal_below_deg": 14}, "atoms_added_to_the_lower_and_the_upper_lead's_perfect_face": [-4, 0]}, "resistance": {"by_method": {"r²SCAN": {"specific_resistance_fOhm_m2": 1.45, "conductance_per_fOhm_m2": 0.4292, "perfect_crystal's_ballistic_conductance_per_fOhm_m2": {"lower Ir": 1.9, "upper Mo3Si": 0.809}, "percent_of_channels_reflected": {"lower Ir": 77.4, "upper Mo3Si": 46.9}, "percent_that_must_reflect_for_want_of_a_channel_at_the_same_wavevector_of_this_cell": {"lower Ir": 57.0, "upper Mo3Si": 0.0}, "change_in_the_resistance_on_every_other_k_point_percent": -0.8}, "PBEsol": {"specific_resistance_fOhm_m2": 1.42, "conductance_per_fOhm_m2": 0.4333, "perfect_crystal's_ballistic_conductance_per_fOhm_m2": {"lower Ir": 1.92, "upper Mo3Si": 0.796}, "percent_of_channels_reflected": {"lower Ir": 77.5, "upper Mo3Si": 45.5}, "percent_that_must_reflect_for_want_of_a_channel_at_the_same_wavevector_of_this_cell": {"lower Ir": 59.0, "upper Mo3Si": 0.0}, "change_in_the_resistance_on_every_other_k_point_percent": -0.1}, "LAK": {"specific_resistance_fOhm_m2": 1.49, "conductance_per_fOhm_m2": 0.4222, "perfect_crystal's_ballistic_conductance_per_fOhm_m2": {"lower Ir": 1.87, "upper Mo3Si": 0.819}, "percent_of_channels_reflected": {"lower Ir": 77.4, "upper Mo3Si": 48.4}, "percent_that_must_reflect_for_want_of_a_channel_at_the_same_wavevector_of_this_cell": {"lower Ir": 56.0, "upper Mo3Si": 0.0}, "change_in_the_resistance_on_every_other_k_point_percent": -1.5}, "PBEsol+SOC": {"specific_resistance_fOhm_m2": 1.43, "conductance_per_fOhm_m2": 0.4267, "perfect_crystal's_ballistic_conductance_per_fOhm_m2": {"lower Ir": 1.81, "upper Mo3Si": 0.788}, "percent_of_channels_reflected": {"lower Ir": 76.5, "upper Mo3Si": 45.9}, "percent_that_must_reflect_for_want_of_a_channel_at_the_same_wavevector_of_this_cell": {"lower Ir": 57.0, "upper Mo3Si": 0.0}, "change_in_the_resistance_on_every_other_k_point_percent": 0.3}}, "range_across_methods_as_percent_of_their_mean": 4.9, "what_it_adds_to_a_via_of_10_by_10_nm_in_r²SCAN_ohm": 14.5, "specific_resistance_if_the_join_scattered_every_electron_at_random_from_r²SCAN's_leads_fOhm_m2": 0.881}, "adhesion": {"lower Ir | upper Mo3Si": {"work_of_adhesion_J_m2": {"r²SCAN": 5.4, "PBEsol": 5.67, "RPBE": 4.63}, "work_functions_of_the_parted_faces_in_r²SCAN_eV": {"lower half": 5.56, "upper half": 4.03}}}, "with_copper_for_comparison": {"Cu(111) | Ir(111)": {"specific_resistance_fOhm_m2": {"r²SCAN": 0.486, "PBEsol": 0.488, "LAK": 0.503, "PBEsol+SOC": 0.496}, "work_of_adhesion_J_m2": {"r²SCAN": 3.39, "PBEsol": 3.57, "RPBE": 2.62}}, "Cu(111) | Mo-terminated Mo3Si(001)": {"specific_resistance_fOhm_m2": {"r²SCAN": 1.91, "PBEsol": 1.9, "LAK": 1.9}, "work_of_adhesion_J_m2": {"r²SCAN": 3.56, "PBEsol": 3.83, "RPBE": 2.85}}}, "bonds_and_charges_in_r²SCAN": {"lower Ir | upper Mo3Si": {"spacing_of_the_two_first_layers_A": 0.14, "their_ranges_of_heights_A": [0.31, 0.61], "pairs_of_the_two_materials": {"Ir-Si": {"shortest_A": 2.32, "within_3.02_A": {"per_nm2": 8.4, "mean_A": 2.63}}, "Ir-Mo": {"shortest_A": 2.51, "within_3.43_A": {"per_nm2": 61.6, "mean_A": 2.81}}}, "atoms_at_the_interface": {"lower Ir": {"Ir": {"atoms": 11, "mean_bader_charge_e": -0.58}}, "upper Mo3Si": {"Mo": {"atoms": 4, "mean_bader_charge_e": 1.0}}}}, "the leads' deeper relaxed planes": {"lower Ir": {"Ir": {"atoms": 30, "mean_bader_charge_e": -0.04}}, "upper Mo3Si": {"Si": {"atoms": 8, "mean_bader_charge_e": -0.33}, "Mo": {"atoms": 24, "mean_bader_charge_e": 0.27}}}, "net_bader_charge_e_per_nm2": {"lower Ir": -7.8, "upper Mo3Si": 7.8}}, "notes": ["The first layers of the lower Ir and the upper Mo3Si interlock, with mean heights under 0.5 Å apart, so that interface has one mixed layer.", "In r²SCAN, PBEsol, LAK and PBEsol+SOC: a crystal's potential in the slab strays from its bulk's by over 0.15 eV somewhere, so the slab may be too short."], "structure": {"about": "The relaxed slab. Its first 30 atoms and its next 32 are perfect crystal, which the lower and the upper lead continue.", "cell_A": [[9.7853, 0.0, 0.0], [0.1885, 9.7817, 0.0], [0.0, 0.0, 34.0]], "atoms_A": [["Ir", 8.142, 6.066, 8.722], ["Ir", 8.844, 8.674, 8.722], ["Ir", 9.358, 1.501, 8.722], ["Ir", 0.276, 4.109, 8.722], ["Ir", 0.978, 6.718, 8.722], ["Ir", 1.681, 9.326, 8.722], ["Ir", 2.195, 2.153, 8.722], ["Ir", 2.898, 4.761, 8.722], ["Ir", 3.6, 7.37, 8.722], ["Ir", 4.114, 0.196, 8.722], ["Ir", 4.817, 2.805, 8.722], ["Ir", 5.52, 5.413, 8.722], ["Ir", 6.222, 8.022, 8.722], ["Ir", 6.736, 0.849, 8.722], ["Ir", 7.439, 3.457, 8.722], ["Ir", 7.731, 7.582, 6.5], ["Ir", 8.245, 0.409, 6.5], ["Ir", 8.948, 3.017, 6.5], ["Ir", 9.65, 5.626, 6.5], ["Ir", 0.567, 8.234, 6.5], ["Ir", 1.082, 1.061, 6.5], ["Ir", 1.784, 3.669, 6.5], ["Ir", 2.487, 6.278, 6.5], ["Ir", 3.189, 8.886, 6.5], ["Ir", 3.704, 1.713, 6.5], ["Ir", 4.406, 4.321, 6.5], ["Ir", 5.109, 6.93, 6.5], ["Ir", 5.811, 9.538, 6.5], ["Ir", 6.326, 2.365, 6.5], ["Ir", 7.028, 4.973, 6.5], ["Si", 9.59, 8.947, 22.393], ["Si", 4.697, 8.947, 22.393], ["Si", 9.496, 4.056, 22.393], ["Si", 4.603, 4.056, 22.393], ["Mo", 2.088, 0.388, 22.393], ["Mo", 6.98, 0.388, 22.393], ["Mo", 2.182, 5.279, 22.393], ["Mo", 7.075, 5.279, 22.393], ["Mo", 2.226, 7.725, 22.393], ["Mo", 7.118, 7.725, 22.393], ["Mo", 2.131, 2.834, 22.393], ["Mo", 7.024, 2.834, 22.393], ["Mo", 9.543, 6.502, 23.613], ["Mo", 4.65, 6.502, 23.613], ["Mo", 9.449, 1.611, 23.613], ["Mo", 4.556, 1.611, 23.613], ["Si", 2.204, 6.502, 24.833], ["Si", 7.096, 6.502, 24.833], ["Si", 2.11, 1.611, 24.833], ["Si", 7.002, 1.611, 24.833], ["Mo", 8.367, 8.949, 24.833], ["Mo", 3.474, 8.949, 24.833], ["Mo", 8.273, 4.058, 24.833], ["Mo", 3.38, 4.058, 24.833], ["Mo", 1.028, 8.946, 24.833], ["Mo", 5.92, 8.946, 24.833], ["Mo", 0.933, 4.055, 24.833], ["Mo", 5.826, 4.055, 24.833], ["Mo", 9.543, 6.502, 26.052], ["Mo", 4.65, 6.502, 26.052], ["Mo", 9.449, 1.611, 26.052], ["Mo", 4.556, 1.611, 26.052], ["Ir", 6.751, 0.931, 15.265], ["Ir", 7.498, 3.534, 15.327], ["Ir", 4.083, 0.254, 15.555], ["Ir", 2.185, 2.046, 15.248], ["Ir", 0.367, 4.085, 15.392], ["Ir", 5.491, 5.452, 15.485], ["Ir", 2.914, 4.699, 15.32], ["Ir", 0.944, 6.71, 15.478], ["Ir", 8.833, 8.712, 15.47], ["Ir", 1.681, 9.261, 15.352], ["Ir", 8.988, 3.01, 13.163], ["Ir", 9.674, 5.63, 13.175], ["Ir", 0.556, 8.251, 13.142], ["Ir", 1.079, 1.055, 13.099], ["Ir", 1.806, 3.667, 13.103], ["Ir", 2.513, 6.289, 13.209], ["Ir", 3.219, 8.868, 13.224], ["Ir", 3.739, 1.72, 13.157], ["Ir", 4.459, 4.317, 13.181], ["Ir", 5.131, 6.951, 13.172], ["Ir", 5.843, 9.567, 13.119], ["Ir", 6.34, 2.43, 13.147], ["Ir", 7.054, 5.025, 13.172], ["Ir", 7.749, 7.581, 13.204], ["Ir", 8.286, 0.433, 13.175], ["Ir", 8.546, 4.555, 10.936], ["Ir", 9.248, 7.151, 10.925], ["Ir", 9.958, 9.75, 10.921], ["Ir", 0.689, 2.591, 10.911], ["Ir", 1.391, 5.185, 10.89], ["Ir", 2.095, 7.805, 10.952], ["Ir", 2.596, 0.634, 10.886], ["Ir", 3.324, 3.243, 10.927], ["Ir", 4.0, 5.87, 10.919], ["Ir", 4.708, 8.461, 10.933], ["Ir", 5.234, 1.295, 10.914], ["Ir", 5.927, 3.895, 10.899], ["Ir", 6.638, 6.507, 10.913], ["Ir", 7.327, 9.129, 10.911], ["Ir", 7.873, 1.936, 10.915], ["Mo", 8.199, 6.101, 15.358], ["Mo", 3.63, 7.313, 15.405], ["Mo", 9.334, 1.585, 15.969], ["Mo", 4.835, 2.777, 15.355], ["Si", 9.694, 8.997, 17.61], ["Si", 4.763, 8.85, 17.555], ["Si", 9.381, 4.046, 17.6], ["Si", 4.521, 4.15, 17.513], ["Mo", 2.135, 0.508, 17.616], ["Mo", 7.047, 0.267, 17.666], ["Mo", 2.098, 5.401, 17.64], ["Mo", 7.039, 5.186, 17.664], ["Mo", 2.237, 7.825, 17.686], ["Mo", 7.19, 7.61, 17.687], ["Mo", 2.071, 2.965, 17.615], ["Mo", 6.967, 2.708, 17.65], ["Mo", 9.551, 6.514, 18.566], ["Mo", 4.629, 6.495, 18.575], ["Mo", 9.441, 1.616, 18.617], ["Mo", 4.553, 1.624, 18.51], ["Si", 2.208, 6.519, 20.01], ["Si", 7.095, 6.474, 20.012], ["Si", 2.115, 1.641, 19.974], ["Si", 6.99, 1.58, 20.001], ["Mo", 8.398, 8.944, 19.999], ["Mo", 3.499, 8.981, 19.984], ["Mo", 8.253, 4.026, 20.008], ["Mo", 3.365, 4.067, 19.962], ["Mo", 1.05, 8.986, 20.002], ["Mo", 5.935, 8.931, 19.967], ["Mo", 0.905, 4.056, 19.977], ["Mo", 5.8, 4.022, 19.963], ["Mo", 9.546, 6.506, 21.08], ["Mo", 4.651, 6.502, 21.082], ["Mo", 9.446, 1.612, 21.123], ["Mo", 4.552, 1.616, 21.06], ["Ir", 6.168, 8.112, 15.338]]}, "run_times": ["r²SCAN relaxation of a bulk crystal, in our DFT code (1 atoms): 6 s on 8 vCPUs (AMD EPYC).", "r²SCAN relaxation of a bulk crystal, in our DFT code (8 atoms): 7 s on 16 vCPUs (AMD EPYC).", "r²SCAN relaxation of the bulk crystals on their common plane lattice, in our DFT code (8 atoms): 136 s on 16 vCPUs (Intel Xeon).", "search for the stack's forms with the learned potentials PET-MAD-XS and PET-MAD, 2 runs (139 atoms): 1,651 to 1,686 s each on 16 vCPUs (AMD EPYC, Intel Xeon).", "r²SCAN relaxation of the stack, in our DFT code, in which at least one calculation stopped for want of memory, 5 runs (138 to 139 atoms): 733 to 2,644 s each on 16 vCPUs (AMD EPYC, Intel Xeon).", "r²SCAN relaxation of the stack, in our DFT code, 5 runs (138 to 140 atoms): 38 to 56 s each on one H100.", "r²SCAN single point of a strained bulk crystal, in our DFT code (1 atoms): 151 s on 16 vCPUs (Intel Xeon).", "r²SCAN relaxation of the stack, in our DFT code (139 atoms): 1,780 s on 32 vCPUs (Intel Xeon).", "r²SCAN single point, in our DFT code, 3 runs (68 to 139 atoms): 47 to 98 s each on one H100.", "r²SCAN relaxation of one of the parted halves, in our DFT code, 2 runs (68 to 75 atoms): 194 to 204 s each on 16 vCPUs (AMD EPYC, Intel Xeon 6975P-C).", "r²SCAN single point, in our DFT code, in which at least one calculation stopped for want of memory, 2 runs: 383 to 1,114 s each on 16 vCPUs (AMD EPYC).", "PBEsol relaxation of a bulk crystal, in our DFT code (1 atoms): 5 s on 8 vCPUs (AMD EPYC).", "PBEsol relaxation of a bulk crystal, in our DFT code (8 atoms): 21 s on 16 vCPUs (Intel Xeon).", "PBEsol single point, in our DFT code, in which at least one calculation stopped for want of memory: 274 s on 16 vCPUs (Intel Xeon).", "PBEsol single point, in our DFT code, 2 runs (75 to 139 atoms): 35 to 57 s each on one H100.", "RPBE relaxation of a bulk crystal, in our DFT code (1 atoms): 5 s on 8 vCPUs (AMD EPYC).", "RPBE relaxation of a bulk crystal, in our DFT code (8 atoms): 9 s on 16 vCPUs (AMD EPYC).", "RPBE single point, in our DFT code (75 atoms): 1,425 s on 16 vCPUs (Intel Xeon).", "PBEsol single point, in our DFT code (68 atoms): 1,197 s on 16 vCPUs (Intel Xeon).", "RPBE single point, in our DFT code, in which at least one calculation stopped for want of memory: 328 s on 16 vCPUs (AMD EPYC).", "RPBE single point, in our DFT code, 2 runs (68 to 139 atoms): 25 to 76 s each on one H100.", "PBEsol single point of a strained bulk crystal, in our DFT code (1 atoms): 49 s on 16 vCPUs (AMD EPYC).", "RPBE single point of a strained bulk crystal, in our DFT code (1 atoms): 37 s on 16 vCPUs (AMD EPYC).", "r²SCAN transmission in our DFT code (306 atoms): 232 s on one H100.", "PBEsol transmission in our DFT code (306 atoms): 148 s on one H100.", "LAK transmission in our DFT code (306 atoms): 227 s on one H100.", "PBEsol+SOC transmission in our DFT code (306 atoms): 1,187 s on one H100."]}